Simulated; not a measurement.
{"formula": "La2MgCu2", "space_group": "P4/mbm", "property": "plasma frequency and Fermi velocity", "method": {"name": "r²SCAN", "program": "The DFT code and BoltzTraP2 26.3.1", "known_error": "In our tests on 28 metals, its plasma frequencies missed the measured ones by 13% in the median and were mostly too high, most of all in the magnets Fe and FeSn, at 1.7 and 2.6 times the measured."}, "notes": ["BoltzTraP2 interpolated the bands from 1377 irreducible k-points. The sums over the Fermi surface are at 300 K, without spin–orbit coupling. The plasma frequency is Drude's, unscreened. All electrons are taken to have one mean free path λ, which isn't calculated. Correlations that make electrons heavier are left out."], "caution": "Some of these results are doubtful; see the notes after them.", "values": {"plasma_frequency_eV": 3.27, "rms_fermi_velocity_1e5_m_per_s": 3.31, "resistivity_times_mean_free_path_1e-16_ohm_m2": 16.5, "lowest_plasma_frequency_eV": 3.26, "highest_plasma_frequency_eV": 3.28, "resistivity_times_mean_free_path_along_best_axis_1e-16_ohm_m2": 15.8, "resistivity_times_mean_free_path_along_worst_axis_1e-16_ohm_m2": 16.9}, "structure": {"cell": {"a": 7.986, "c": 3.869}, "sites": [["La", "4g", 0.1726, 0.6726, 0], ["Mg", "2b", 0, 0, 0.5], ["Cu", "4h", 0.3817, 0.8817, 0.5]], "relaxed_in": "r²SCAN", "starting_structure": "a measured one from the Crystallography Open Database"}, "ground_state": {"method": "r²SCAN", "program": "dft", "energy_above_hull_meV_per_atom": 0, "magnetic_order": "none"}, "notes_on_the_results": {"notes": ["The plasma frequency is 3.28 eV in the ab plane and 3.26 along c, with a root mean square of 3.27.", "The resistivity times λ is 16.9 × 10⁻¹⁶ Ω m² in the ab plane and 15.8 along c, with a harmonic mean of 16.5.", "A check of the slopes at some points suggests that the interpolation makes the plasma frequency about 5% too low."]}, "run_times": {"this_property": ["r²SCAN single point with band energies (10 atoms, 180 k-points, bands at 42 k-points): 35 s on 4 vCPUs (AMD EPYC).", "r²SCAN single point with band energies, 9 runs (10 atoms, 180 k-points): from 8 s (bands at 96 k-points) to 38 s (bands at 689 k-points) on 16 vCPUs (AMD EPYC), summing to 3.2 min.", "BoltzTraP2, band interpolation and Boltzmann transport, 5 runs (10 atoms, 10 bands): from 3 s (42 irreducible k-points) to 17 s (1,377 irreducible k-points) on 4 vCPUs (AMD EPYC), summing to 33 s.", "Together these used 56 vCPU-minutes."]}}